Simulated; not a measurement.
{"formula": "Cs2CdBiH", "space_group": "P2_1/m", "property": "orbital make-up of the electronic states", "method": {"name": "r²SCAN+rVV10, with Löwdin's projections of the states", "program": "our DFT code", "known_error": "In our tests on 61 crystals, our DFT code and VASP agreed within 0.05 eV on a centre and 1 point on a share nine times in ten, but another choice of orbitals often changes a share by 10 to 60% of itself, and typically moves a centre by 0.1 eV, or by 0.3 for an early metal's d and 0.7 for a metal's p."}, "notes": ["Our DFT code projects the states on free atoms' orbitals, made orthogonal by Löwdin's method, and our own script averages over energy, so counts and shares are approximate.", "A shell's centre is the mean energy of the middle 80% of its filled states, over all its element's atoms, and its marks are the means around their 10% and 90% points. Its count includes its share of the bonds, so a formally empty shell has one too.", "In our tests against measurement (in arXiv:1505.05245 and arXiv:2007.11150), r²SCAN put the d states of Zn and Cd 1.6 to 3.2 eV too high.", "Energies are from the valence-band top, and states are counted down to −12 eV, or −17 for Cs 5p, Cd 4d, Bi 6s and Bi 6p. A shell may have gaps between its marks, so its centre is a mean and needn't be a level. Weight in a distant band can pull a mark far out, and the centre too.", "The shares of the highest filled and the lowest empty state are means over any states that are degenerate with them. Those within 0.3 eV can differ, since a flatter band nearby can outweigh that state.", "The empty d shell of Cs isn't projected on, so the other atoms' shares take in part of that weight.", "These states are calculated without spin–orbit coupling, which would split Bi 6p and Cs 5p.", "The remaining notes are on the crystal's structure and ground state.", "Without spin–orbit coupling, the gap in r²SCAN+rVV10 of a compound of Pb, Bi or Po can be far wider than the real one, as it is in PbTe and Bi₂Te₃.", "With spin–orbit coupling a gap in r²SCAN+rVV10 is usually too narrow, so it needn't be nearer the real one than the gap without."], "caution": "Some of these results are doubtful; see the notes after them.", "values": {"filled_shells": {"Cs 5p": {"electrons_per_atom": 6.0, "centre_eV": -9.39, "lower_mark_eV": -9.8, "upper_mark_eV": -9.1}, "Cd 4d": {"electrons_per_atom": 10.0, "centre_eV": -8.54, "lower_mark_eV": -9.0, "upper_mark_eV": -8.2}, "Bi 6s": {"electrons_per_atom": 1.8, "centre_eV": -9.61, "lower_mark_eV": -10.3, "upper_mark_eV": -7.4}, "Bi 6p": {"electrons_per_atom": 4.6, "centre_eV": -0.73, "lower_mark_eV": -2.8, "upper_mark_eV": -0.1}, "H 1s": {"electrons_per_atom": 1.6, "centre_eV": -3.24, "lower_mark_eV": -6.0, "upper_mark_eV": -1.0}}, "shares_within_0.3_eV_of_the_valence_band_top_percent": {"Bi 6p": 88, "Cd 4d": 1, "the rest": 11}, "shares_within_0.3_eV_of_the_conduction_band_bottom_percent": {"Bi 6p": 11, "Bi 6s": 9, "H 1s": 2, "the rest": 78}, "shares_of_the_highest_filled_state_percent": {"Bi 6p": 93, "the rest": 6}, "shares_of_the_lowest_empty_state_percent": {"Bi 6p": 12, "Bi 6s": 11, "the rest": 76}}, "structure": {"cell": {"a": 7.923, "b": 4.874, "c": 10.491, "beta": 108.08}, "sites": [["Cs", "2e", 0.1911, 0.25, 0.3981], ["Cs", "2e", 0.2076, 0.25, 0.9608], ["Cd", "2e", 0.5451, 0.25, 0.7591], ["Bi", "2e", 0.6548, 0.25, 0.287], ["H", "2e", 0.7933, 0.25, 0.8234]], "relaxed_in": "r²SCAN+rVV10", "starting_structure": "a calculated one from the Alexandria database"}, "ground_state": {"method": "r²SCAN+rVV10", "program": "our DFT code", "energy_above_hull_meV_per_atom": 19, "magnetic_order": "none"}, "notes_on_the_results": {"notes": ["The highest energy at which Cs 5p holds most of the states is −9.12 eV, and the next band begins 0.35 eV above that.", "The rest of the states lies in shells that aren't named, such as most elements' outer s, or in no orbital, as between the atoms. At the conduction-band bottom it is so large that the named shells are a poor description. Most metals' empty p shells aren't projected on, so their neighbours' counts and shares take in part of that weight."]}, "run_times": {"this_property": ["Our DFT code, r²SCAN+rVV10 single point with density of states (10 atoms, 60 k-points, 576-point k-mesh for the density of states): 51 s on 16 vCPUs (Intel Xeon)."]}}